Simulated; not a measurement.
{"material": "amorphous P₀.₈Mg₀.₂O₂.₂ on monolayer MoS₂", "family": "amorphous insulators on monolayer channels", "design": {"channel": "MoS2", "host": "P", "guest": "Mg", "share": 0.2, "nitrogen": 0}, "what": "one cell of amorphous P₀.₈Mg₀.₂O₂.₂", "formula": "Mg7O77P28", "method": "Quenched from the melt with the learned potential PET-MAD, which also gave the vibrations, and relaxed with its cell in r²SCAN (our DFT code). The gap with vibrations is from one snapshot, so its difference from the gap at rest is noisy. A gap is at Γ. It passes over one filled level for every 20 anions, and up to as many empty ones that are spread over fewer than ten atoms. The optical permittivity is from r²SCAN in VASP.", "check_against_measurements": {"summary": "This method failed its check, against 20 barriers for holes by photoemission on MoS₂ and WS₂ of one or more layers. A change of insulator was 1.31 eV off (root mean square), where 0.5 was allowed and predicting no change gives 1.28. The values were 1.0 eV off, and the worst, one each of TiO₂ and ZnO, 2.5 eV. Three changes of channel on silica were 0.95 eV off, against 0.57. Six conduction edges by internal photoemission were from 0.4 eV too low to 1.4 eV too high. These figures are from before hydrogen was tethered to the anions in the melt. The channel's gap, which the barrier for electrons subtracts, is unchecked, as are the density, the permittivity and the bonds.", "properties": {}}, "caveats": ["By our own rule, a cell is partly crystallised if its cations' strongest Bragg peak is over half a perfect crystal's. Glassy ones have 0.15 to 0.4 of it, and some lie between.", "The hybrid's gaps of these glasses can miss those of real films by about 2 eV either way. Silica's is 9.9 eV against a measured 8.9 (Afanas'ev and Stesmans, 2000)."], "quench_ps": 14.4, "partly_crystallised": false, "density_g_cm3": 2.134, "optical_permittivity_zz": 2.13, "gap_ev": {"r2scan": 5.293, "hse06": 6.428, "dielectric_dependent_pbe0": 9.499, "dielectric_dependent_pbe0_with_vibrations": 9.089}, "cations": {"Mg": {"anions_around": 4.857, "median_bond_angstrom": 2.014}, "P": {"anions_around": 3.929, "median_bond_angstrom": 1.557}}, "largest_force_left_ev_angstrom": 0.038, "structure_from_learned_potential": {"lattice_angstrom": [[12.331, 0.0, 0.0], [0.0, 12.331, 0.0], [0.0, 0.0, 12.331]], "sites_fractional": [["Mg", 0.3414, 0.3486, 0.4813], ["O", 0.3049, 0.4667, 0.1488], ["O", 0.1363, 0.5817, 0.6177], ["O", 0.7618, 0.9887, 0.2724], ["O", 0.3165, 0.3729, 0.967], ["P", 0.644, 0.9495, 0.6145], ["Mg", 0.743, 0.7696, 0.7851], ["O", 0.7713, 0.2456, 0.9355], ["O", 0.6567, 0.0729, 0.6286], ["O", 0.76, 0.1781, 0.3603], ["O", 0.4402, 0.7569, 0.2456], ["P", 0.5086, 0.6657, 0.2934], ["P", 0.6667, 0.1818, 0.9051], ["O", 0.8343, 0.4312, 0.8889], ["O", 0.4729, 0.3587, 0.1115], ["O", 0.0323, 0.9167, 0.51], ["O", 0.0168, 0.4191, 0.5879], ["O", 0.2407, 0.7611, 0.8858], ["O", 0.3245, 0.6285, 0.5563], ["Mg", 0.6044, 0.2767, 0.1387], ["O", 0.1305, 0.0205, 0.29], ["O", 0.3224, 0.7986, 0.4423], ["P", 0.8801, 0.2288, 0.3395], ["P", 0.3072, 0.0868, 0.5549], ["O", 0.2267, 0.4057, 0.5721], ["O", 0.7868, 0.9716, 0.0772], ["O", 0.7037, 0.3967, 0.4615], ["O", 0.4778, 0.6645, 0.4305], ["O", 0.4641, 0.9605, 0.3466], ["O", 0.678, 0.1308, 0.1516], ["P", 0.3927, 0.7216, 0.5006], ["P", 0.0842, 0.4843, 0.8528], ["O", 0.6546, 0.1989, 0.779], ["O", 0.5803, 0.7386, 0.7623], ["O", 0.0158, 0.1008, 0.6145], ["P", 0.327, 0.5132, 0.2653], ["P", 0.8784, 0.3131, 0.9188], ["O", 0.2943, 0.6154, 0.7485], ["P", 0.696, 0.0123, 0.1597], ["O", 0.4241, 0.0936, 0.1484], ["O", 0.6254, 0.6644, 0.2862], ["O", 0.9253, 0.1054, 0.3411], ["P", 0.8067, 0.0557, 0.3698], ["Mg", 0.9808, 0.0948, 0.7914], ["O", 0.3283, 0.2038, 0.5472], ["O", 0.5897, 0.9359, 0.5012], ["Mg", 0.4505, 0.9288, 0.1893], ["P", 0.3193, 0.8623, 0.8835], ["P", 0.8005, 0.9817, 0.9487], ["P", 0.2698, 0.6352, 0.8748], ["O", 0.205, 0.774, 0.648], ["P", 0.1839, 0.1128, 0.3601], ["O", 0.2585, 0.6128, 0.2821], ["O", 0.7387, 0.3625, 0.1282], ["P", 0.2315, 0.6598, 0.6438], ["P", 0.74, 0.1556, 0.6875], ["P", 0.8579, 0.371, 0.1453], ["O", 0.9917, 0.9321, 0.7187], ["P", 0.5044, 0.0217, 0.4412], ["O", 0.355, 0.1219, 0.8212], ["O", 0.1217, 0.2098, 0.382], ["O", 0.2209, 0.0782, 0.1198], ["O", 0.2766, 0.9037, 0.2096], ["O", 0.1411, 0.117, 0.8126], ["O", 0.2545, 0.0414, 0.6585], ["O", 0.227, 0.0471, 0.4622], ["O", 0.4585, 0.7723, 0.5991], ["O", 0.4527, 0.5529, 0.263], ["O", 0.7977, 0.622, 0.8163], ["O", 0.5875, 0.323, 0.303], ["O", 0.296, 0.2629, 0.1406], ["O", 0.3806, 0.8847, 0.9819], ["O", 0.9051, 0.0361, 0.9283], ["O", 0.7657, 0.2448, 0.6129], ["P", 0.3186, 0.1455, 0.1704], ["O", 0.7733, 0.876, 0.8962], ["O", 0.3171, 0.4258, 0.3477], ["O", 0.5762, 0.2209, 0.9702], ["O", 0.068, 0.416, 0.9459], ["O", 0.4101, 0.0149, 0.5361], ["O", 0.6033, 0.9361, 0.1544], ["O", 0.1437, 0.4324, 0.7525], ["O", 0.6951, 0.0588, 0.9208], ["O", 0.3938, 0.8275, 0.7807], ["O", 0.917, 0.3182, 0.0374], ["O", 0.9806, 0.5405, 0.8005], ["O", 0.5002, 0.3727, 0.4845], ["O", 0.9146, 0.4674, 0.1812], ["O", 0.3572, 0.6011, 0.9443], ["O", 0.5491, 0.1311, 0.4347], ["P", 0.8522, 0.517, 0.7909], ["P", 0.4981, 0.8106, 0.7149], ["O", 0.2961, 0.1376, 0.2983], ["O", 0.1508, 0.5913, 0.884], ["O", 0.9119, 0.3067, 0.4228], ["O", 0.824, 0.4649, 0.6867], ["P", 0.3581, 0.3689, 0.0768], ["O", 0.8922, 0.263, 0.2209], ["P", 0.1753, 0.9688, 0.1768], ["P", 0.1269, 0.4479, 0.6228], ["P", 0.251, 0.0746, 0.7916], ["Mg", 0.2856, 0.7661, 0.2885], ["O", 0.2425, 0.9477, 0.8356], ["O", 0.9474, 0.2616, 0.8365], ["O", 0.7273, 0.8703, 0.6469], ["O", 0.7992, 0.0, 0.4733], ["Mg", 0.8496, 0.372, 0.5571], ["O", 0.5404, 0.9285, 0.695], ["O", 0.0904, 0.9157, 0.1159], ["P", 0.5989, 0.3609, 0.4156], ["P", 0.0126, 0.9795, 0.6087], ["O", 0.8248, 0.0898, 0.739]]}, "structure_after_r2scan": {"lattice_angstrom": [[12.245, 0.201, -0.453], [0.201, 12.146, -0.062], [-0.453, -0.062, 11.896]], "sites_fractional": [["Mg", 0.3521, 0.3503, 0.4893], ["O", 0.2787, 0.4536, 0.141], ["O", 0.1447, 0.5757, 0.6263], ["O", 0.7478, 0.9795, 0.287], ["O", 0.3236, 0.3871, 0.9488], ["P", 0.6408, 0.9502, 0.6086], ["Mg", 0.7617, 0.7885, 0.7964], ["O", 0.7643, 0.2865, 0.9079], ["O", 0.6477, 0.0764, 0.6184], ["O", 0.7582, 0.171, 0.3799], ["O", 0.4392, 0.7372, 0.2376], ["P", 0.5027, 0.6398, 0.2901], ["P", 0.665, 0.2092, 0.9027], ["O", 0.8615, 0.4561, 0.9094], ["O", 0.4473, 0.3345, 0.1308], ["O", 0.0293, 0.9106, 0.5174], ["O", 0.0269, 0.4104, 0.6027], ["O", 0.2561, 0.7626, 0.8899], ["O", 0.3303, 0.6165, 0.5606], ["Mg", 0.5995, 0.2867, 0.1454], ["O", 0.1112, 0.0155, 0.2554], ["O", 0.326, 0.7897, 0.4422], ["P", 0.8788, 0.2157, 0.3556], ["P", 0.2999, 0.0823, 0.5353], ["O", 0.2385, 0.3959, 0.5882], ["O", 0.7974, 0.9934, 0.0951], ["O", 0.7115, 0.4299, 0.4795], ["O", 0.478, 0.6441, 0.4323], ["O", 0.4525, 0.9447, 0.3207], ["O", 0.6609, 0.1338, 0.1663], ["P", 0.3977, 0.7074, 0.5033], ["P", 0.1089, 0.4828, 0.875], ["O", 0.6349, 0.2041, 0.7718], ["O", 0.5998, 0.7499, 0.7841], ["O", 0.9973, 0.1033, 0.6115], ["P", 0.3098, 0.5038, 0.2612], ["P", 0.8848, 0.3278, 0.9249], ["O", 0.3103, 0.6077, 0.7615], ["P", 0.6912, 0.0152, 0.1633], ["O", 0.403, 0.0855, 0.1231], ["O", 0.6197, 0.6213, 0.2881], ["O", 0.921, 0.0876, 0.3588], ["P", 0.8023, 0.0454, 0.3876], ["Mg", 0.98, 0.106, 0.7963], ["O", 0.3272, 0.1986, 0.53], ["O", 0.5838, 0.9284, 0.4895], ["Mg", 0.4488, 0.9226, 0.1536], ["P", 0.3314, 0.8643, 0.8836], ["P", 0.812, 0.0082, 0.9638], ["P", 0.2953, 0.6347, 0.8915], ["O", 0.2156, 0.7698, 0.6503], ["P", 0.1633, 0.112, 0.3278], ["O", 0.2474, 0.6111, 0.2726], ["O", 0.736, 0.3642, 0.1256], ["P", 0.242, 0.653, 0.6499], ["P", 0.7262, 0.1637, 0.686], ["P", 0.855, 0.3628, 0.1607], ["O", 0.9886, 0.9387, 0.7294], ["P", 0.4912, 0.0108, 0.4197], ["O", 0.3622, 0.1231, 0.812], ["O", 0.0947, 0.2091, 0.3451], ["O", 0.1977, 0.0644, 0.0822], ["O", 0.2614, 0.8929, 0.1854], ["O", 0.1466, 0.1252, 0.8016], ["O", 0.2521, 0.0409, 0.6429], ["O", 0.211, 0.0493, 0.4379], ["O", 0.4723, 0.7539, 0.6071], ["O", 0.4376, 0.5313, 0.258], ["O", 0.8279, 0.6454, 0.8267], ["O", 0.6051, 0.338, 0.3122], ["O", 0.2651, 0.2516, 0.092], ["O", 0.3967, 0.8879, 0.9883], ["O", 0.9148, 0.0646, 0.949], ["O", 0.7499, 0.2556, 0.6128], ["P", 0.2942, 0.1359, 0.1368], ["O", 0.7854, 0.9029, 0.9052], ["O", 0.3012, 0.4202, 0.35], ["O", 0.5778, 0.2519, 0.9692], ["O", 0.0865, 0.4159, 0.9693], ["O", 0.3991, 0.0028, 0.5139], ["O", 0.6064, 0.9334, 0.1334], ["O", 0.164, 0.428, 0.7726], ["O", 0.7048, 0.09, 0.9354], ["O", 0.4052, 0.8288, 0.7833], ["O", 0.9176, 0.3129, 0.0511], ["O", 0.0069, 0.5488, 0.8147], ["O", 0.5103, 0.3856, 0.4913], ["O", 0.9142, 0.4527, 0.2145], ["O", 0.3919, 0.614, 0.9659], ["O", 0.5301, 0.1224, 0.4124], ["P", 0.8765, 0.5348, 0.8043], ["P", 0.5106, 0.8118, 0.7218], ["O", 0.2723, 0.1377, 0.268], ["O", 0.1828, 0.5853, 0.9121], ["O", 0.9124, 0.298, 0.4397], ["O", 0.8392, 0.4773, 0.6992], ["P", 0.3409, 0.3604, 0.0676], ["O", 0.8787, 0.2455, 0.231], ["P", 0.1564, 0.9557, 0.1435], ["P", 0.1392, 0.4404, 0.6377], ["P", 0.2556, 0.0782, 0.7803], ["Mg", 0.2865, 0.7638, 0.2791], ["O", 0.2507, 0.9514, 0.8317], ["O", 0.9531, 0.273, 0.8434], ["O", 0.7277, 0.8716, 0.6507], ["O", 0.7995, 0.9883, 0.4938], ["Mg", 0.8554, 0.3772, 0.5704], ["O", 0.5393, 0.9312, 0.6889], ["O", 0.0708, 0.9, 0.0775], ["P", 0.6101, 0.3836, 0.427], ["P", 0.0035, 0.9799, 0.6134], ["O", 0.8157, 0.1007, 0.7474]]}, "run_times": ["r²SCAN and HSE06 on the channel in our DFT code, 2 runs (3 to 12 atoms): 8 to 30 s each on 16 vCPUs (AMD EPYC, Intel Xeon).", "melt, quench and vibrations of the glass with PET-MAD, 6 runs (112 atoms): 2,535 to 2,893 s each on 4 vCPUs (AMD EPYC).", "r²SCAN relaxation of the glass in our DFT code, with no result: 626 s on 16 vCPUs (AMD EPYC).", "r²SCAN relaxation of the glass in our DFT code, 5 runs (112 atoms): 201 to 725 s each on 16 vCPUs (AMD EPYC).", "levels of the glass in our DFT code, once with HSE06 and twice with dielectric-dependent PBE0, 5 runs (112 atoms): 288 to 422 s each on 16 vCPUs (AMD EPYC).", "melt and quench of the film with PET-MAD, 16 runs (140 atoms): 1,125 to 2,765 s each on 4 vCPUs (AMD EPYC, Intel Xeon).", "relaxation of the sheet on the film with PET-MAD and D3, 16 runs (176 atoms): 482 to 892 s each on 4 vCPUs (AMD EPYC).", "r²SCAN+rVV10 relaxation of the stack in our DFT code, 16 runs (176 atoms): 70 to 193 s each on 16 vCPUs (AMD EPYC, Intel Xeon)."]}